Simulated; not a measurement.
{"title": "A matched pair for the selective deposition of Mo: MoF₆, with no inhibitor, on TiC(100) and on Si₃N₄", "precursor": "MoF₆ [molybdenum hexafluoride]", "co-reactant": "H₂ [hydrogen]", "series": ["Selective deposition: MoF₆ [molybdenum hexafluoride], with no inhibitor, on two surfaces. The first is each member in turn, and the second is amorphous Si₃N₄ with 4.3 NH₂ and 4.3 NH per nm²"], "method": "Plane-wave PAW DFT, on periodic slabs. Learned potentials quenched any glass and proposed the poses and paths, and r²SCAN+rVV10 refined the lowest, so it gives the structures, bond lengths and charges. The other functionals' energies are single points on those structures, with hybrids only where the slab has a gap. A lower pose or path may exist, and only a few sorts of first reaction were searched.", "known_errors": "Such calculations failed our test of whether they predict a measured selectivity. A kinetic rule, which we fixed beforehand, turned their energies into a call of growth on one surface, on the other, or with no selectivity. It was right for 22 of 50 published cases (44%), where always saying “no selectivity” is right for 25. Of the 25 selective cases it got 6 and had 3 backwards, and it called 9 of the other 25 selective. Where all the functionals agreed it was right for 19 of 38. On 24 further cases it got 11, as does that same guess. This tests the slabs, the energies and that rule together, and says nothing of any one energy's accuracy. The simpler comparisons of rates that are given here weren't tested themselves, and neither they nor the methods' agreement should be read as a forecast of whether or where a film grows. Each surface is one small, ideal patch, which is taken to stay as it is. A rate is that of the most reactive site that was found, however scarce, so a face with few such sites can seem as reactive as one with many. Steps, grain boundaries, dirt, later reactions, the precursor's decomposition in the gas and the growth of nuclei are left out, so a ratio of first steps' rates isn't a film's selectivity. This method's transition states missed our check against measurements: r²SCAN+rVV10 put 18 of 19, mostly of small molecules on silicon and metals, lower against the gas than experiments do, and was off by 0.38 eV on average (76% of their mean size, or 3.7 decades in a rate at 250 °C), and rev-vdW-DF2 by 0.30 eV (59%). A second check judged r²SCAN+rVV10's mean errors by pass marks that we fixed beforehand. Its measurements are mostly of small molecules, and its desorptions mostly of weakly bound ones, near 200 K. The 55 free-energy barriers to desorption from metals were 22% off, mostly too high, which passes, but is no better than guessing one value for all (rev-vdW-DF2 was 30% off, mostly too low, and misses). Without Au and Ag r²SCAN+rVV10's error is 32%, which would miss. The 31 on bare oxides and graphite were 18% off, which passes (rev-vdW-DF2 was 29% off, and misses). The 20 prefactors of desorption were 1.5 decades off, mostly too high, which only just passes, but is no better than guessing one value for all. The 16 free-energy barriers to a first reaction on metals were 26% off, mostly too low, which misses (rev-vdW-DF2 was 26% off, mostly too low, and misses). The 14 free-energy barriers to a layer's decomposition on metals were 51% off, mostly too high, which misses, and is no better than guessing one value for all (rev-vdW-DF2 was 50% off, and misses). The worst was four times too high, in a perfect layer that left its fragments no free site, and 3 more layers gave no value. The 10 chances that a precursor reacts at a collision were 4.2 decades off, too high in 8, which misses, and is no better than guessing one value for all (rev-vdW-DF2 was 4.0 decades off, too high in 8, and misses). About half of those references are our estimates from the dose that saturates a face, whereas the calculation is for its best site. The 12 chances that H₂ or CH₄ reacts at a collision with a metal were 1.6 decades off, too high in 12, which passes (rev-vdW-DF2 was 1.0 decades off, too high in 10, and passes). The 43 full layers' densities were 27% off, which misses. On metals the outcome was right for 42 of 43 molecules that react on heating, and 18 of 27 that leave whole, which misses. Another 5 of its slowest cases hadn't ended. No rate was checked for a precursor of Mo, Ru or Hf, on a native oxide, or for any precursor on a layer. The Si₃N₄ slab isn't in its lowest form. The values here count from the slab as it was prepared, unless they say otherwise.", "definitions": "Energies are electronic ones, in eV, with no zero-point term. A binding energy, a top and a reaction energy count from the surface and the molecule apart, and are negative where they lie lower. A reaction's top is its highest saddle, or what stands in for one, and its products may lie higher still. Its barrier is that top above the whole molecule's bound state, as it's given. No barrier was searched between that state and the gas or a path's start, so the desorption barrier is taken as the binding's size. A reaction's values are those of the site where its path was followed, and its product may lie lower at another. A table of the fastest reaction's rates takes each method's own fastest at each temperature. A star marks what is bound to the surface, and ·H a molecule or ligand that has taken up a hydrogen.", "rates": {"about": "Rates are by transition-state theory, from each named method's energies on r²SCAN+rVV10's structures, with a value for each temperature. The spread is the range of the methods' logarithms. rev-vdW-DF2 and optB88-vdW are close kin, so their agreement shows little. Gases are ideal, with their translation, rigid rotation, symmetry number and spin. Calculated vibrations are r²SCAN+rVV10's harmonic ones, of the whole molecule and of the surface's light atoms that it engages. A small imaginary one counts as real, and any under 50 cm⁻¹ is raised to that. Estimated vibrations come from a rule of ours, which turns a gas's rigid motions into soft vibrations and is fitted to calculated ones, so their prefactors are only typical ones. On 919 calculated states, most of them outside that fit, it misses the free energy's thermal part by 12% on average (about 13-fold in a rate at 280 °C), and by far more with bulky ligands, so it's shifted to match a like calculated state where there is one. Every site is taken to cover 0.2 nm², to match the calculated one, to ignore its neighbours and to trap each molecule that strikes it while it's empty. Desorption follows from that by detailed balance. “At once” marks a constant over kT/h, about 10¹³ s⁻¹, where this theory fails and no spread is given. A reaction's rate is how fast an unreacted site is converted for good, if that were its only reaction. A product can fall back until its by-product leaves, or until a further step uses it up, which is assumed to take a second. Only the time that a site spends unreacted is counted, so a rate can exceed that step's. The rate includes the wait for a molecule, so it can't exceed the collisions, and methods that all reach that limit may still differ on the barrier. Tunnelling, other conformers and a weakly bound molecule's free gliding are left out, so the spread isn't the whole error. These are single steps on an ideal face, and not rates of growth.", "celsius": [250, 400, 550], "pressures_Pa": {"precursor": 10, "co-reactant": 100}}, "surfaces": {"TiC(100)": {"is": "bare TiC(100)", "work_function_eV": {"r²SCAN+rVV10": 4.5}}, "Si₃N₄": {"is": "amorphous Si₃N₄ with 4.3 NH₂ and 4.3 NH per nm²", "note": "This is one patch of 1.2 nm² of one glass, whose sites differ from each other and from other patches'. Its top has tetrahedra that share an edge, which may be unusually reactive.", "slab's_band_edges_from_the_vacuum_eV": {"r²SCAN+rVV10": {"highest_filled": -4.53, "lowest_empty": -0.76}, "HSE06-D3(BJ)": {"highest_filled": -5.15, "lowest_empty": -0.75}}}}, "precursor_on_the_clean_surfaces": {"TiC(100)": {"cell": "1.21 nm², 104 atoms before the gas, 3×3 k-points and 570 eV", "doubts": ["Some of these results are doubtful; see the notes after them."], "whole_molecule": {"held_by": "1 bond between its Mo and the face's C and 4 bonds between its F and the face's Ti", "shortest_distances_Å": {"its Mo to the face's C": 2.01, "its F to the face's Ti": 2.01}, "its_most_stretched_bond": "Mo–F, by 12%", "bader_charge_of_the_bound_molecule_e": -1.15, "binding_energy_eV": {"r²SCAN+rVV10": -2.95, "rev-vdW-DF2": -2.42, "optB88-vdW": -2.64, "spread": "0.53 eV (18%)"}, "vibrations": "calculated", "desorption": {"log10_prefactor_per_second_at_400_C": 18.0, "log10_rate_constant_per_second": {"r²SCAN+rVV10": [-9.2, -3.1, 0.7], "rev-vdW-DF2": [0.9, 4.0], "optB88-vdW": [-6.2, -0.7, 2.7]}}}, "fastest_reaction_by_r²SCAN+rVV10_at_400_C": {"equation": "MoF₆ → MoF₄* + F* + F*, in which further bonds part too", "doubts": ["Some of these results are doubtful; see the notes after them."], "sort": "scission of its Mo–F bond", "lengths_at_its_top_Å": {"Mo–F, parting": 2.11}, "bader_charge_of_the_gas's_atoms_at_its_end_e": -1.92, "barrier_eV": "Its top lies below the bound state that is given.", "reaction_energy_eV": {"r²SCAN+rVV10": -3.99, "rev-vdW-DF2": -3.37, "optB88-vdW": -3.7, "spread": "0.62 eV (16%)"}, "vibrations": "calculated", "notes_on_the_results": {"doubts": ["Another proposed path, which might be lower, came to nothing in DFT.", "One of its bonds parts where no saddle was located, so its saddle is that of another stage.", "Its saddle is very loose, or another motion's.", "Bonds other than its own changed too, and the energies include that.", "Its reaction energy is that of a lower form of the product, to which no way was calculated."]}}, "notes_on_the_results": {"doubts": ["One of its paths starts from a minimum at about -3.7 eV in r²SCAN+rVV10, which lies below the bound molecule but wasn't counted as whole. A molecule that settles there is held more firmly, and may face higher barriers, than is given."]}}, "Si₃N₄": {"cell": "1.16 nm², 105 atoms before the gas, 1×1 k-points and 570 eV", "whole_molecule": {"held_by": "1 bond between its Mo and the face's N and 4 hydrogen bonds between its F and the face's H", "shortest_distances_Å": {"its Mo to the face's N": 2.32, "its F to the face's H": 2.12}, "bader_charge_of_the_bound_molecule_e": -0.38, "binding_energy_eV": {"r²SCAN+rVV10": -1.23, "rev-vdW-DF2": -0.95, "optB88-vdW": -1.14, "HSE06-D3(BJ)": -1.15, "spread": "0.28 eV (23%)"}, "vibrations": "calculated", "desorption": {"log10_prefactor_per_second_at_400_C": 17.3, "log10_rate_constant_per_second": {"r²SCAN+rVV10": [7.0, 9.3, 10.8], "rev-vdW-DF2": [9.7, 11.4, 12.5], "optB88-vdW": [7.9, 10.0, 11.3], "HSE06-D3(BJ)": [7.8, 9.9, 11.3], "spread": [2.7, 2.1, 1.7]}}}, "fastest_reaction_by_r²SCAN+rVV10_at_400_C": {"equation": "N–H* + MoF₆ → N–MoF₅* + HF", "doubts": ["Some of these results are doubtful; see the notes after them."], "sort": "exchange of its F with the face's N–H", "lengths_at_its_top_Å": {"N–H, parting": 1.43, "Mo–F, parting": 1.9}, "barrier_eV": {"r²SCAN+rVV10": 0.59, "rev-vdW-DF2": 0.58, "optB88-vdW": 0.62, "HSE06-D3(BJ)": 0.6, "spread": "0.04 eV (7%)"}, "reaction_energy_with_the_by_product_in_the_gas_eV": {"r²SCAN+rVV10": -0.37, "rev-vdW-DF2": -0.33, "optB88-vdW": -0.47, "HSE06-D3(BJ)": -0.64, "spread": "0.31 eV (84%)"}, "desorption_barrier_of_the_by_product_eV": {"r²SCAN+rVV10": 0.44, "rev-vdW-DF2": 0.39, "optB88-vdW": 0.44, "HSE06-D3(BJ)": 0.35, "spread": "0.09 eV (20%)"}, "vibrations": "calculated", "log10_prefactor_per_second_at_400_C": 12.1, "notes_on_the_results": {"doubts": ["Another proposed path, which might be lower, came to nothing in DFT."]}}, "other_reactions": [{"equation": "MoF₆ → MoF₅* + F*, opening one of the face's Si–N bonds", "r²SCAN+rVV10": {"reaction_energy_eV": -1.85}, "notes_on_the_results": {"doubts": ["At 400 °C its product mostly falls back."]}}]}}, "co_reactant_on_the_clean_surface": {"TiC(100)": {"cell": "1.21 nm², 104 atoms before the gas, 3×3 k-points and 510 eV", "whole_molecule": {"held_by": "no bond or hydrogen bond, going by distances", "shortest_distances_Å": {"its H to the face's Ti": 2.24}, "bader_charge_of_the_bound_molecule_e": -0.02, "binding_energy_eV": {"r²SCAN+rVV10": -0.16, "rev-vdW-DF2": -0.13, "optB88-vdW": -0.13, "spread": "0.03 eV (19%)"}, "vibrations": "calculated", "desorption": {"log10_rate_constant_per_second": {"r²SCAN+rVV10": ["at once", "at once", "at once"], "rev-vdW-DF2": ["at once", "at once", "at once"], "optB88-vdW": ["at once", "at once", "at once"]}}}, "fastest_reaction_by_r²SCAN+rVV10_at_400_C": {"equation": "H₂ → H* + H*", "doubts": ["Some of these results are doubtful; see the notes after them."], "sort": "scission of its H–H bond", "lengths_at_its_top_Å": {"H–H, parting": 1.22}, "bader_charge_of_the_gas's_atoms_at_its_end_e": -0.03, "reaction_energy_eV": {"r²SCAN+rVV10": -1.02, "rev-vdW-DF2": -0.8, "optB88-vdW": -0.74, "spread": "0.28 eV (27%)"}, "vibrations": "calculated", "log10_prefactor_per_second_at_400_C": 11.7, "notes_on_the_results": {"doubts": ["Its reaction energy is that of a lower form of the product, to which no way was calculated."]}}}}, "co_reactant_on_what_the_precursor_leaves_at_250_C": {"Si₃N₄": {"the_fragment": "It's the product of N–H* + MoF₆ → N–MoF₅* + HF. The fragment is taken as given. By r²SCAN+rVV10 at 250 °C and 10 Pa it forms at 10^4.0 s⁻¹ for each site. That first reaction has doubts of its own. An atom that is called the face's may be the fragment's.", "cell": "1.16 nm², 110 atoms before the gas, 1×1 k-points and 570 eV", "whole_molecule": {"held_by": "no bond or hydrogen bond, going by distances", "shortest_distances_Å": {"its H to the face's Si": 3.14}, "bader_charge_of_the_bound_molecule_e": 0.0, "binding_energy_eV": {"r²SCAN+rVV10": -0.08, "rev-vdW-DF2": -0.09, "optB88-vdW": -0.11, "HSE06-D3(BJ)": -0.1, "spread": "0.03 eV"}, "vibrations": "calculated", "desorption": {"log10_prefactor_per_second_at_400_C": 12.4, "log10_rate_constant_per_second": {"r²SCAN+rVV10": [12.7, 12.6, 12.6], "rev-vdW-DF2": [12.6, 12.6, 12.5], "optB88-vdW": [12.4, 12.4, 12.4], "HSE06-D3(BJ)": [12.5, 12.5, 12.4], "spread": [0.3, 0.2, 0.2]}}}, "fastest_reaction_by_r²SCAN+rVV10_at_400_C": {"equation": "MoF₅* + H₂ → MoHF₄* + HF", "doubts": ["Some of these results are doubtful; see the notes after them."], "sort": "transfer of its hydrogen to the fragment's F", "lengths_at_its_top_Å": {"H–H, parting": 2.05, "Mo–F, parting": 3.18, "Mo–H, forming": 1.65}, "barrier_eV": {"r²SCAN+rVV10": 0.89, "rev-vdW-DF2": 0.95, "optB88-vdW": 1.01, "HSE06-D3(BJ)": 0.98, "spread": "0.12 eV (13%)"}, "top_eV": {"r²SCAN+rVV10": 0.81, "rev-vdW-DF2": 0.86, "optB88-vdW": 0.9, "HSE06-D3(BJ)": 0.88, "spread": "0.09 eV (11%)"}, "reaction_energy_with_the_by_product_in_the_gas_eV": {"r²SCAN+rVV10": 1.25, "rev-vdW-DF2": 1.23, "optB88-vdW": 1.31, "HSE06-D3(BJ)": 0.86, "spread": "0.45 eV (36%)"}, "the_same_with_the_product_settled_to_a_lower_form_which_the_rates_do_not_use_eV": {"r²SCAN+rVV10": 1.02, "rev-vdW-DF2": 0.99, "optB88-vdW": 1.09, "HSE06-D3(BJ)": 0.54, "spread": "0.55 eV (54%)"}, "desorption_barrier_of_the_by_product_eV": {"r²SCAN+rVV10": 0.64, "rev-vdW-DF2": 0.59, "optB88-vdW": 0.63, "HSE06-D3(BJ)": 0.6, "spread": "0.05 eV (8%)"}, "vibrations": "calculated", "log10_prefactor_per_second_at_400_C": 9.0, "notes_on_the_results": {"doubts": ["Its saddle is very loose, or another motion's."]}}, "log10_rate_of_the_fastest_reaction_per_site_per_second": {"r²SCAN+rVV10": [-6.8, -4.6, -3.3], "rev-vdW-DF2": [-7.2, -5.0, -3.6], "optB88-vdW": [-7.6, -5.2, -3.8], "HSE06-D3(BJ)": [-7.3, -5.1, -3.7], "spread": [0.8, 0.6, 0.5]}}}, "comparison": {"about": "These are calculated steps on ideal slabs, and no forecast of whether or where a film grows, even where the methods agree. A rule that we built on such steps called 22 of 50 published cases of selective deposition rightly (44%), where always saying “no selectivity” gets 25. What follows comes from the same states as the rates above. The precursor's uptake is how often an empty site gains it for at least a second. Where the bound molecule stays that long, every collision is assumed to count, less any that a calculated saddle before that state turns back. Otherwise it's the collisions times the chance of its likeliest reaction that leaves its central atom there. It has a range where a product can fall back or carry that atom off, or where the whole molecule, if it ignored its neighbours, would fill most sites but leaves within a second, as the further step that uses that state up takes a second or no time. Where r²SCAN+rVV10 has a by-product leave within that second, its calculated exit is the further step, and gives no range.", "log10_of_the_precursor's_uptake_on_TiC(100)_over_that_on_Si₃N₄": {"r²SCAN+rVV10": [0.2, 1.0, 1.7], "rev-vdW-DF2": [2.9, 3.3], "optB88-vdW": [0.5, 1.8, "1.4 to 2.4"]}, "at_400_C": "By r²SCAN+rVV10, on TiC(100) the precursor binds by 3.0 eV and stays, and is assumed to be taken up at every collision, which is an upper limit, as any barrier on its way in is left out. On Si₃N₄ the precursor is taken up by reacting (N–H* + MoF₆ → N–MoF₅* + HF), at about 10^3 s⁻¹. Its calculated uptake is at least tenfold faster on TiC(100) by all 3 methods. It's over 1 s⁻¹ on both by all 3 methods."}, "run_times": {"about": "Measured hours of all the calculations that this pair draws on, most of which other records share. A card is a GPU.", "programs": ["dft", "dft", "PET-MAD-S 1.6.0", "simple-dftd3 1.7"], "r²SCAN+rVV10": {"core_hours": 344.34}, "rev-vdW-DF2": {"core_hours": 63.55}, "optB88-vdW": {"core_hours": 58.4}, "HSE06-D3(BJ)": {"core_hours": 2.89, "card_hours": 0.09}, "searches, and other runs": {"core_hours": 170.21, "card_hours": 0.1}}}